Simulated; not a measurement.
{"material": "GaN with Sc on 16.7% of the cation sites, stress-free", "wanted": "its permittivity, stiffness and piezoelectric constants", "series": ["GaN with n Sc on cation sites, in a cell of 48 formula units, stress-free: the number n changes", "GaN with 8 X on cation sites, in a cell of 48 formula units, stress-free: the element X changes", "GaN with 8 Sc on cation sites, in a cell of 48 formula units, stress-free: the dopants' arrangement changes"], "method": "Plane-wave PAW DFT in our DFT code, at 0 K, in a neutral periodic cell of 48 formula units, Ga40Sc8N48, with a smooth cutoff centred at 570 eV (510 in HSE06). Structures were searched with the learned potential PET-MAD, and relaxed on the forces of r²SCAN+rVV10. The cations are in one fixed quasi-random arrangement. The cell's a and c are relaxed, and it keeps its hexagonal shape. Values in r²SCAN, PBEsol, LDA and HSE06 are each relaxed again in that functional, on its own lattice. Gaps are between the last filled and the first empty level on four k-points that include Γ, after a search for lower electronic states. Optical permittivities and Born charges are by perturbation theory, on k-points that our DFT code refines. The ions' harmonic response, the stiffness and the Berry phases are by finite differences on a shifted 2×2×2 k-mesh, and in HSE06 on those four points.", "definitions": "Permittivities are relative and at fixed strain, stiffnesses are at fixed field, and piezoelectric constants are the proper ones. All are those of one domain, with no part from moving walls, hopping defects or a change of phase. Axis 3 is c, from a cation to the anion that it bonds along c, and the tensors are averaged about it. d33f = e33/C33 and e31f = e31 − e33·C13/C33 are a clamped film's, kt² = e33²/(e33² + ε₀·ε33·C33), and the sound speed is the longitudinal one at open circuit. The effective polar frequency is that at which one vibration with all the Born charges' strength would give the ions' part of the permittivity. The shifts are means along axis 3, for a field or a strain along it, and linearity is tested only there. Coordinations are Hoppe's effective ones.", "known_errors": ["Mean errors of r²SCAN+rVV10 against measurements at room temperature, with marks that were set beforehand: undoped wurtzites' stiffness, 5% on 15 values (mark 10%); undoped wurtzites' piezoelectric constants, 17% on 6 values (mark 20%); undoped wurtzites' static permittivity, 8% on 5 values (mark 15%); d33 in wurtzite alloys other than AlScN, 57% on 4 values (mark 30%), which misses; their gain in d33, 37% on 6 changes with doping (mark 50%); wurtzites' optical permittivity, 12% on 11 values (mark 10%) and 37% on 5 changes with doping (mark 50%), which misses.", "For GaN alone, the sizes were off by these amounts: static permittivity +0 to +1% (2 values); stiffness −2 to +5% (5 values); optical permittivity +1% (1 value).", "Most alloys' measured values are films' or resonators', and laboratories differ by up to about half, so that error may not all be the method's. Strained films, GaN's piezoelectric constants and hosts other than AlN, GaN and ZnO weren't checked against measurements.", "Against denser k-meshes, in three alloys, the semilocal permittivities, stiffnesses and e33 moved by 0.2% at most, and the shears' e by under 2%.", "In 8 polar cells VASP, along our DFT code's patterns of shifts, differed on average by 12.6% in the ions' part of ε33, 1.2% in e33 and 0.3% in C33.", "In 12 nitride alloys, the standard deviation between two or three quasi-random arrangements was 0 to 8% in e33, 1 to 12% in d33f and 0 to 5% in ε33."], "phases": {"wurtzite": {"static_permittivity_33": {"r²SCAN+rVV10": 11.7, "r²SCAN": 11.78, "PBEsol": 12.37, "LDA": 11.94, "HSE06": 11.39}, "static_permittivity_11": {"r²SCAN+rVV10": 10.12, "r²SCAN": 10.19, "PBEsol": 10.7, "LDA": 10.36, "HSE06": 9.81}, "optical_permittivity_33": {"r²SCAN+rVV10": 5.75, "r²SCAN": 5.73, "PBEsol": 6.25, "LDA": 6.1, "HSE06": 5.38}, "optical_permittivity_11": {"r²SCAN+rVV10": 5.59, "r²SCAN": 5.58, "PBEsol": 6.05, "LDA": 5.92, "HSE06": 5.24}, "e33_C_per_m2": {"r²SCAN+rVV10": 1.21, "r²SCAN": 1.13, "PBEsol": 1.16, "LDA": 1.24, "HSE06": 1.17}, "e31_C_per_m2": {"r²SCAN+rVV10": -0.5, "r²SCAN": -0.46, "PBEsol": -0.48, "LDA": -0.52, "HSE06": -0.47}, "e15_C_per_m2": {"r²SCAN+rVV10": -0.29, "r²SCAN": -0.26, "PBEsol": -0.28, "LDA": -0.31, "HSE06": -0.27}, "d33_pm_per_V": {"r²SCAN+rVV10": 5.8, "r²SCAN": 5.4, "PBEsol": 5.9, "LDA": 6.1, "HSE06": 5.5}, "d31_pm_per_V": {"r²SCAN+rVV10": -2.6, "r²SCAN": -2.4, "PBEsol": -2.6, "LDA": -2.7, "HSE06": -2.4}, "d15_pm_per_V": {"r²SCAN+rVV10": -3.5, "r²SCAN": -3.1, "PBEsol": -3.5, "LDA": -3.7, "HSE06": -3.1}, "d33f_pm_per_V": {"r²SCAN+rVV10": 3.89, "r²SCAN": 3.67, "PBEsol": 3.95, "LDA": 3.98, "HSE06": 3.74}, "e31f_C_per_m2": {"r²SCAN+rVV10": -0.95, "r²SCAN": -0.87, "PBEsol": -0.92, "LDA": -1.0, "HSE06": -0.89}, "thickness_coupling_kt2_percent": {"r²SCAN+rVV10": 4.3, "r²SCAN": 3.8, "PBEsol": 4.0, "LDA": 4.5, "HSE06": 4.2}, "C33_GPa": {"r²SCAN+rVV10": 310, "r²SCAN": 309, "PBEsol": 294, "LDA": 312, "HSE06": 312}, "C11_GPa": {"r²SCAN+rVV10": 318, "r²SCAN": 316, "PBEsol": 301, "LDA": 319, "HSE06": 323}, "C12_GPa": {"r²SCAN+rVV10": 140, "r²SCAN": 136, "PBEsol": 133, "LDA": 144, "HSE06": 137}, "C13_GPa": {"r²SCAN+rVV10": 116, "r²SCAN": 112, "PBEsol": 111, "LDA": 120, "HSE06": 113}, "C44_GPa": {"r²SCAN+rVV10": 84, "r²SCAN": 85, "PBEsol": 79, "LDA": 83, "HSE06": 88}, "sound_speed_along_c_km_per_s": {"r²SCAN+rVV10": 7.6, "r²SCAN": 7.59, "PBEsol": 7.4, "LDA": 7.54, "HSE06": 7.64}, "gap_eV": {"r²SCAN+rVV10": 2.71, "r²SCAN": 2.71, "PBEsol": 2.26, "LDA": 2.49, "HSE06": 3.52}, "lattice_constants_A": {"r²SCAN+rVV10": [3.235, 5.196], "r²SCAN": [3.242, 5.207], "PBEsol": [3.238, 5.202], "LDA": [3.208, 5.156], "HSE06": [3.242, 5.201]}, "what_explains_them_in_r²SCAN+rVV10": {"c_over_a": 1.606, "mean_u": 0.3805, "least_and_most_buckling_of_a_column_A": [0.48, 0.66], "volume_per_cation_site_A3": 23.54, "density_g_per_cm3": 5.614, "by_element": {"Ga": {"coordination": 4.0, "bond_A": 1.952, "bader_charge_e": 1.65, "born_charge_11_33_e": [2.67, 2.78], "shift_against_N_pm_per_MV_per_cm": 0.25, "shift_against_N_pm_per_percent_of_strain": 0.81}, "Sc": {"coordination": 4.0, "bond_A": 2.069, "bader_charge_e": 1.9, "born_charge_11_33_e": [3.01, 3.28], "shift_against_N_pm_per_MV_per_cm": 0.37, "shift_against_N_pm_per_percent_of_strain": 2.28}, "N": {"coordination": 3.9, "bond_A": 1.966, "bader_charge_e": -1.69, "born_charge_11_33_e": [-2.72, -2.86]}}, "effective_polar_frequency_11_33_per_cm": [548, 503], "ions'_part_of_the_permittivity_33": {"linear": 5.95, "between fields of ±1 MV/cm": 5.95}, "with_the_ions_clamped": {"e33_C_per_m2": -0.89, "C33_GPa": 408}, "ions'_part_of_e33_C_per_m2": {"linear": 2.1, "between strains of ±0.5%": 2.1}}}}, "changes": {"from": "GaN, stress-free", "the wurtzite phase's static permittivity along c": {"r²SCAN+rVV10": 1.16, "r²SCAN": 1.15, "PBEsol": 1.18, "LDA": 1.24, "HSE06": 1.11, "methods_agree_on_the_sign": "yes"}, "the wurtzite phase's e33, in C/m²": {"r²SCAN+rVV10": 0.42, "r²SCAN": 0.4, "PBEsol": 0.41, "LDA": 0.43, "HSE06": 0.4, "methods_agree_on_the_sign": "yes"}, "the wurtzite phase's d33 with its plane clamped, in pm/V": {"r²SCAN+rVV10": 1.93, "r²SCAN": 1.85, "PBEsol": 1.99, "LDA": 2.0, "HSE06": 1.82, "methods_agree_on_the_sign": "yes"}, "the wurtzite phase's thickness coupling kt², in %": {"r²SCAN+rVV10": 2.7, "r²SCAN": 2.4, "PBEsol": 2.5, "LDA": 2.8, "HSE06": 2.6, "methods_agree_on_the_sign": "yes"}, "the wurtzite phase's C33, in GPa": {"r²SCAN+rVV10": -94, "r²SCAN": -90, "PBEsol": -88, "LDA": -97, "HSE06": -89, "methods_agree_on_the_sign": "yes"}}, "r²SCAN+rVV10_structure_of_the_wurtzite_phase": {"cell_A": [[9.705, 0.0, 0.0], [0.0, 11.206, 0.0], [0.0, 0.0, 10.391]], "fractional_positions": {"Ga": "0.0013 0.0006 0.0005; 0.1651 0.2485 0.9997; 0.9994 0.1643 0.2506; 0.1629 0.4119 0.2496; 0.9964 0.0001 0.5008; 0.1620 0.2496 0.5007; 0.9988 0.1669 0.7504; 0.1641 0.4135 0.7515; 0.0039 0.5018 0.9988; 0.1620 0.7529 0.0009; 0.0016 0.6701 0.2508; 0.1615 0.9201 0.2492; 0.9969 0.4993 0.5031; 0.1604 0.7532 0.5005; 0.9983 0.6670 0.7496; 0.1623 0.9197 0.7520; 0.3305 0.9999 0.0019; 0.4995 0.2507 0.0024; 0.3311 0.1700 0.2485; 0.5028 0.4088 0.2516; 0.5032 0.2463 0.4988; 0.3316 0.1632 0.7519; 0.3316 0.4950 0.0072; 0.4988 0.7513 0.9989; 0.5020 0.9217 0.2514; 0.5052 0.7519 0.5028; 0.4997 0.9185 0.7497; 0.8343 0.2503 0.9986; 0.6683 0.1632 0.2524; 0.6714 0.9987 0.5021; 0.8338 0.2498 0.5025; 0.6686 0.1661 0.7486; 0.8369 0.4176 0.7526; 0.6650 0.4994 0.9989; 0.8390 0.7497 0.9992; 0.8364 0.9184 0.2518; 0.6725 0.5001 0.5045; 0.8344 0.7497 0.5024; 0.6720 0.6699 0.7516; 0.8377 0.9156 0.7492", "Sc": "0.3322 0.0010 0.4947; 0.5015 0.4118 0.7472; 0.3301 0.6704 0.2412; 0.3306 0.4976 0.4898; 0.3303 0.6690 0.7506; 0.6677 0.0003 0.9952; 0.8362 0.4143 0.2463; 0.6680 0.6699 0.2468", "N": "0.9990 0.0024 0.1883; 0.1630 0.2478 0.1876; 0.9977 0.1650 0.4398; 0.1517 0.4109 0.4363; 0.9989 0.0030 0.6889; 0.1655 0.2478 0.6902; 0.9995 0.1662 0.9383; 0.1667 0.4142 0.9404; 0.0102 0.5072 0.1853; 0.1562 0.7594 0.1866; 0.9985 0.6646 0.4400; 0.1546 0.9151 0.4359; 0.0014 0.5001 0.6919; 0.1553 0.7573 0.6881; 0.0017 0.6656 0.9371; 0.1658 0.9182 0.9405; 0.3317 0.0025 0.1935; 0.5019 0.2444 0.1905; 0.3315 0.1781 0.4355; 0.5135 0.4112 0.4416; 0.3304 0.9982 0.6944; 0.4993 0.2361 0.6855; 0.3330 0.1666 0.9414; 0.4973 0.4166 0.9467; 0.3336 0.4872 0.1981; 0.5004 0.7628 0.1842; 0.3328 0.6782 0.4444; 0.5110 0.9148 0.4390; 0.3251 0.4955 0.6881; 0.5095 0.7545 0.6905; 0.3303 0.6635 0.9551; 0.4898 0.9138 0.9367; 0.6691 0.9997 0.1947; 0.8335 0.2394 0.1860; 0.6700 0.1641 0.4411; 0.8340 0.4155 0.4464; 0.6700 0.9992 0.6933; 0.8338 0.2514 0.6910; 0.6663 0.1770 0.9354; 0.8357 0.4182 0.9430; 0.6587 0.4957 0.1850; 0.8434 0.7560 0.1862; 0.6687 0.6653 0.4468; 0.8342 0.9149 0.4409; 0.6766 0.5051 0.6925; 0.8357 0.7512 0.6901; 0.6681 0.6679 0.9422; 0.8439 0.9122 0.9359"}}, "run_times": ["one phase's search with PET-MAD, and its r²SCAN+rVV10 relaxations in our DFT code (96 atoms): 117 s on 4 vCPUs (AMD EPYC).", "one phase's search with PET-MAD, and its r²SCAN+rVV10 relaxations in our DFT code (96 atoms): 120 s on 8 vCPUs (AMD EPYC).", "r²SCAN+rVV10 relaxations and responses to fields and strains, for 1 phase, in our DFT code (96 atoms): 104 s on one H200.", "the phases relaxed again in r²SCAN, in our DFT code, with steps from PET-MAD (96 atoms): 69 s on 4 vCPUs (AMD EPYC).", "r²SCAN relaxations and responses to fields and strains, for 1 phase, in our DFT code (96 atoms): 75 s on one H200.", "the phases relaxed again in PBEsol, in our DFT code, with steps from PET-MAD (96 atoms): 38 s on 4 vCPUs (AMD EPYC).", "PBEsol relaxations and responses to fields and strains, for 1 phase, in our DFT code (96 atoms): 72 s on one H100.", "the phases relaxed again in LDA, in our DFT code, with steps from PET-MAD (96 atoms): 88 s on 4 vCPUs (AMD EPYC).", "LDA relaxations and responses to fields and strains, for 1 phase, in our DFT code (96 atoms): 57 s on one H100.", "HSE06 relaxations and responses to fields and strains, for 1 phase, in our DFT code (96 atoms): 224 s on one H200."]}